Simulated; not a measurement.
{"formula": "Rb2Pb2O3", "space_group": "I2_13", "property": "Bader charges", "method": {"name": "r²SCAN, with Bader's analysis of the density", "program": "our DFT code", "known_error": "In our tests on over 100 crystals, our DFT code's and VASP's mean charges of an element differed by 0.01 e in the median, and by about 0.3 e at most, in perchlorates, where our DFT code's match a calculation with all the electrons."}, "notes": ["A Bader charge is not an oxidation state: in a salt it's usually smaller, and in an alloy it also counts how the atoms share the space.", "Our own script averages the atoms' charges, and gives any maximum of the density on a bond between two like atoms of a non-metal or metalloid to those atoms.", "The values leave out spin–orbit coupling.", "The remaining notes are on the crystal's structure and ground state.", "The gap in r²SCAN is typically 20 to 30% too narrow, by our tests.", "With spin–orbit coupling a gap in r²SCAN is usually too narrow, so it needn't be nearer the real one than the gap without."], "caution": "The crystal's structure or ground state is in some doubt; see the notes after the results.", "structure": {"cell": {"a": 8.766}, "sites": [["Rb", "8a", 0.0157, 0.0157, 0.0157], ["Pb", "8a", 0.2475, 0.2475, 0.2475], ["O", "12b", 0.2724, 0, 0.25]], "relaxed_in": "r²SCAN", "starting_structure": "a calculated one from the Materials Project"}, "values": {"mean_charges_e": {"Rb": 0.82, "Pb": 1.12, "O": -1.29}, "mean_basin_volumes_Å3": {"Rb": 26.6, "Pb": 31.8, "O": 17.2}}, "ground_state": {"method": "r²SCAN", "program": "our DFT code", "energy_above_hull_meV_per_atom": 0, "magnetic_order": "none"}, "notes_on_the_results": {"notes": ["The remaining notes are on the crystal's structure and ground state.", "Learned potentials relaxed some other structures of this formula and put them higher, and DFT didn't calculate them, so one may still be lower."]}, "run_times": {"this_property": ["Our DFT code, r²SCAN single point with Bader charges (14 atoms, 5×5×5 k-mesh): 15 s on 4 vCPUs (Intel Xeon)."]}}